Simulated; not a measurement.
{"formula": "CeIr2P2", "space_group": "P4/nmm", "property": "electric field gradients and quadrupole couplings", "method": {"name": "r²SCAN", "program": "dft", "known_error": "These runs use the DFT code's usual PAW data, as the ground state did."}, "notes": ["The gradients are for atoms at rest. Vzz is the tensor's principal value of largest size. A coupling is the size of eQVzz/h, for the isotope's tabulated quadrupole moment Q (Stone, IAEA, INDC(NDS)-0833, 2021). A site's number counts its element's sites in the structure's order.", "Spin–orbit coupling is left out, which can move the gradients at and beside Ce and Ir. In our tests it moved some heavy elements' by next to nothing, and Bi's in Bi₂Se₃ by over half.", "The gradients are those of the magnetic state, whose order, uneven filling of the orbitals or slight distortion can give a site a gradient or an asymmetry that the structure's symmetry forbids. Where it makes a site's atoms differ, the largest is given. An NQR line leaves out the hyperfine field of that order, which would split it.", "The remaining notes are on the crystal's structure and ground state.", "r²SCAN leaves the 4f electron of trivalent Ce at the Fermi level, which can make an insulator a metal. A partly filled 4f shell has several states in r²SCAN, and a calculation can end in one that is up to 0.1 eV per atom above the lowest.", "r²SCAN can give a metal moments that are too large, or that the real one lacks, and can choose the wrong order."], "caution": "Some of these results are doubtful; see the notes after them.", "structure": {"origin_choice": 2, "cell": {"a": 4.164, "c": 9.533}, "sites": [["Ce", "2c", 0.25, 0.25, 0.258], ["Ir", "2a", 0.75, 0.25, 0], ["Ir", "2c", 0.25, 0.25, 0.6126], ["P", "2b", 0.75, 0.25, 0.5], ["P", "2c", 0.25, 0.25, 0.8601]], "relaxed_in": "r²SCAN", "starting_structure": "a calculated one from the Materials Project"}, "values": {"sites": {"Ce": {"Vzz_1e21_V_per_m2": null}, "Ir1": {"Vzz_1e21_V_per_m2": -23.3, "asymmetry": 0.02, "Vzz_axis": "along c", "isotope": "191Ir", "quadrupole_coupling_size_MHz": 459, "highest_NQR_line_MHz": 229}, "Ir2": {"Vzz_1e21_V_per_m2": -3.55, "asymmetry": 0.12, "Vzz_axis": "along c (towards a neighbouring P)", "isotope": "191Ir", "quadrupole_coupling_size_MHz": 70.0, "highest_NQR_line_MHz": 35.1}, "P1": {"Vzz_1e21_V_per_m2": -1.8, "asymmetry": 0.01}, "P2": {"Vzz_1e21_V_per_m2": -1.15, "asymmetry": 0.08}}}, "ground_state": {"method": "r²SCAN", "program": "dft", "energy_above_hull_meV_per_atom": 11, "magnetic_order": "antiferromagnetic"}, "notes_on_the_results": {"notes": ["In 10²¹ V/m², Vzz comes out as −0.63 (asymmetry 0.60) at Ce. That isn't given as a value, since the f shell may be partly filled, and this calculation can't be relied on for which of its orbitals are filled.", "By Löwdin's projections in the DFT code, Ir1's d orbitals hold 8.01 electrons, and dxy + dx²−y² − (dxz + dyz)/2 − dz² is −0.16, with z along the axis of Vzz; Ir2's d orbitals hold 8.00 electrons, and dxy + dx²−y² − (dxz + dyz)/2 − dz² is −0.11, with z along the axis of Vzz. These counts move charge from anions to cations, so they compare only between sites with like neighbours, and to about 0.03 electron. A positive imbalance makes Vzz more positive, but uneven p orbitals, which aren't counted, often outweigh it.", "The gradient at Ir1 and Ir2 is less sure than the known error says.", "At P1 and P2, a coarser mesh of k-points may change the gradient by up to a quarter, or by 0.04 × 10²¹ V/m² where it is small.", "The remaining notes are on the crystal's structure and ground state.", "By an estimate, a mixture with Ce₄Ir₈P₇ (structure by analogy, space group P2_1/m), which is not calculated here, lies about 53 meV per atom below the lowest calculated mixture of competing phases, and the energy above the hull is measured from there. Such an estimate is often off by about 5 meV per atom. The estimate rests on a stored DFT result in the DFT code's r²SCAN."]}, "run_times": {"this_property": ["r²SCAN single point with electric field gradients (20 atoms, 560 k-points, spin-polarised): 2.9 min on 16 vCPUs (Intel Xeon).", "r²SCAN single point with electric field gradients on a coarser k-mesh as a check (20 atoms, 280 k-points, spin-polarised): 84 s on 16 vCPUs (Intel Xeon).", "r²SCAN single point (20 atoms, 294 k-points, spin-polarised): 2.5 min on 16 vCPUs (AMD EPYC).", "Together these used 1.8 vCPU-hours."]}}